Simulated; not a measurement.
{"material": "amorphous SiO₂/largely crystalline HfO₂ with an oxide layer of 50% La and 50% Tm", "family": "dipole layers between amorphous silica and largely crystalline hafnia", "design": {"dopant": "La", "codopant": "Tm", "share": 50}, "added_cations_1e14_per_cm2": {"La": 3.63, "Tm": 3.63}, "method": "Learned potentials made this structure. NEP89 quenched the two films, and PET-MAD relaxed them, and then, with every mass set to 25 u, melted the middle of the stack at 5000 K, held it at 3200 K for 4.5 ps, cooled it to 1400 K in 9 ps and then to 100 K, and relaxed it. r²SCAN in our DFT code at 500 eV (PAW, Γ point, dipole correction) then relaxed it for up to 12 steps, towards 0.12 eV/Å. Atoms tagged 0 stayed where the potentials put them, and those tagged 2 moved as one body. The undoped stacks' and crystalline oxides' values were calculated beforehand in our DFT code, with the same PAW files. A threshold shift is the vacuum step of a blank, which is the same stack with a layer of HfO₂, less this stack's. The learned potential is poor for open 4f shells, so it melted Lu in place of Tm, and only the DFT relaxation tells the two apart. There Tm is trivalent, with its 4f electrons held in the core, so their levels are left out of the gap.", "check_against_measurements": "This method missed its check: for six elements, differences between mean shifts were 0.32 V off, where 0.25 was allowed and predicting no change gives 0.44. That supports a large change's direction, and not its size. The other quantities are unchecked. No measured shift was compared for Tm.", "limits": "There is no silicon channel, gate metal or fixed charge, and the layer was put at the interface by hand. The potentials have no explicit long-range electrostatics. PET-MAD's energies favour large dipoles more than r²SCAN's do, so it probably exaggerates differences between layers. The slab's free faces can set its gap. The melt's height is fixed by an assumed volume for each oxide, which the added thickness mostly repeats.", "note": "This is one small glass. Its step scatters from glass to glass by 0.6 to 1.2 V, depending on the layer, so only the mean of many is a prediction. A state's shares are as our DFT code divides it among the atoms, and another division would give other shares.", "caution": "Some of these results are doubtful; see the notes after them.", "zero_of_the_shifts": "The blank only adds HfO₂ to HfO₂, which should shift nothing, yet its vacuum step lies 0.26 ± 0.05 V from that of the stack with no layer, for an unknown cause. So the zero of these shifts is unsure by about that much, and those from the blank were mostly more negative than the measured ones.", "threshold_shift_of_all_cells_V": {"mean": -0.441, "standard_error": 0.075, "cells": 128, "mean_from_the_stack_with_no_layer": -0.177}, "r2SCAN": {"vacuum_step_hafnia_less_silica_eV": -0.191, "slab_gap_eV": 3.867, "highest_filled_state_shares": {"Si": 0.0, "O": 0.93, "Hf": 0.02, "Tm": 0.01, "La": 0.04}, "lowest_empty_state_shares": {"Si": 0.02, "O": 0.45, "Hf": 0.38, "Tm": 0.01, "La": 0.13}, "threshold_shift_V": -1.317, "largest_force_left_eV_per_angstrom": 0.096, "dopants": {"La": {"effective_coordination_number": 5.53, "oxygen_bond_angstrom": 2.434, "share_of_its_oxygens_on_Si": 0.17, "share_of_its_oxygens_on_Hf": 0.87}, "Tm": {"effective_coordination_number": 5.02, "oxygen_bond_angstrom": 2.188, "share_of_its_oxygens_on_Si": 0.44, "share_of_its_oxygens_on_Hf": 0.44}}, "Si_O_Si_bridges": 42, "oxygens_on_one_Si": 12, "O_O_bonds": 0}, "structure_from_the_learned_potentials": {"cell_angstrom": [10.5, 10.5, 30.0], "elements": "Si O O O O O O Si O Si O O Si O Si Si O O O O O O O Si O Si Si Si O Si O O Si O Si O O O Si Si O O O O O O Si Si O O O O O O Si Si O O O O O Si Si O O O O Si O Si O Si O Hf Hf O Hf Hf Hf O O Hf Hf O O Hf Hf O Hf O O O O O O O Hf O Hf Hf O O O Hf O O O O O O Hf O O Hf O O O Hf O O O Hf O O O Hf O Hf O O O O O O O Hf Hf O Hf Hf O O O O Tm O La O O La O O Tm O La O O Tm Tm O O La O O", "tags": "00010101010100010110011010101001110000010110100111100011001011001011111012222121222122121121212221111221221122111111122222211221112121211221211111111111111111111111", "positions_angstrom": [[4.192, 7.309, 6.558], [10.113, 2.678, 7.234], [5.676, 0.878, 5.436], [5.776, 1.898, 13.097], [7.445, 2.252, 6.942], [10.419, 5.173, 10.536], [2.158, 2.069, 6.713], [3.826, 4.958, 10.917], [2.629, 6.923, 6.331], [4.7, 2.17, 14.345], [1.363, 6.406, 8.659], [5.561, 9.909, 12.635], [7.486, 5.762, 8.893], [6.693, 7.176, 8.78], [5.198, 10.013, 6.256], [5.918, 8.391, 12.164], [8.448, 8.192, 6.692], [7.771, 5.312, 10.426], [9.268, 6.5, 12.433], [10.499, 6.681, 6.291], [5.989, 3.708, 5.569], [4.336, 4.731, 12.402], [0.519, 7.795, 10.593], [3.377, 1.341, 7.509], [5.091, 3.612, 14.979], [1.363, 6.176, 7.031], [8.52, 0.254, 10.08], [5.959, 2.256, 6.319], [2.383, 5.746, 10.966], [1.162, 3.162, 7.395], [6.44, 9.789, 7.277], [9.433, 7.618, 17.776], [1.074, 6.307, 10.216], [10.026, 0.025, 10.727], [8.837, 1.728, 7.539], [5.156, 6.067, 6.199], [8.263, 9.516, 9.095], [6.666, 4.734, 7.939], [5.213, 7.354, 9.396], [0.458, 9.193, 11.421], [4.788, 8.552, 5.652], [7.521, 0.699, 11.288], [3.801, 3.468, 10.215], [4.737, 2.256, 7.419], [7.358, 5.139, 13.73], [1.644, 3.34, 8.95], [6.424, 5.077, 6.345], [8.618, 4.197, 13.966], [6.956, 8.458, 16.934], [3.154, 2.276, 13.946], [8.987, 7.866, 14.768], [8.926, 6.031, 8.209], [8.643, 1.626, 9.147], [3.774, 10.405, 6.925], [6.648, 0.594, 12.712], [9.063, 5.311, 11.41], [4.245, 7.67, 8.156], [7.83, 5.786, 5.844], [5.263, 7.255, 13.041], [1.404, 4.589, 6.708], [1.724, 2.086, 17.186], [8.893, 7.907, 13.189], [8.938, 6.659, 6.699], [8.978, 0.225, 6.927], [8.2, 2.778, 14.616], [2.813, 1.052, 9.006], [10.07, 8.96, 12.749], [2.594, 2.428, 9.918], [1.823, 2.059, 11.259], [8.286, 1.234, 15.115], [4.797, 5.904, 10.012], [8.029, 9.513, 7.485], [7.874, 9.751, 20.814], [9.566, 1.53, 24.137], [4.318, 9.363, 23.036], [0.82, 7.924, 24.56], [6.067, 1.528, 24.137], [5.843, 10.229, 16.864], [9.566, 6.779, 24.136], [4.416, 9.355, 20.877], [2.568, 8.247, 22.743], [7.816, 9.366, 23.039], [2.568, 6.776, 24.133], [7.753, 0.319, 13.872], [0.814, 5.484, 24.502], [0.817, 4.113, 23.034], [6.451, 6.417, 17.293], [7.812, 5.486, 24.509], [2.932, 7.956, 18.006], [0.884, 4.038, 20.935], [7.818, 2.678, 24.563], [9.724, 0.879, 15.675], [6.068, 2.999, 22.748], [4.514, 6.684, 18.158], [7.819, 7.928, 24.564], [4.317, 7.925, 24.562], [7.816, 4.116, 23.037], [2.715, 7.165, 19.907], [2.977, 0.586, 16.82], [5.965, 0.37, 20.492], [9.459, 10.167, 18.611], [2.568, 2.996, 22.742], [4.315, 2.675, 24.562], [8.083, 8.669, 18.758], [7.812, 0.237, 24.512], [9.555, 0.277, 22.552], [9.876, 4.71, 14.756], [8.013, 5.272, 17.041], [0.82, 2.675, 24.561], [2.563, 0.272, 22.551], [2.284, 5.216, 20.267], [6.561, 2.169, 19.903], [6.998, 7.02, 19.29], [2.553, 0.026, 20.423], [0.798, 9.613, 20.949], [1.871, 9.768, 11.761], [2.864, 3.703, 18.922], [0.818, 9.363, 23.035], [9.566, 8.251, 22.748], [6.063, 0.276, 22.552], [0.814, 0.234, 24.504], [4.317, 4.114, 23.035], [2.564, 5.522, 22.55], [4.127, 1.394, 20.564], [4.28, 4.531, 20.844], [6.068, 6.776, 24.136], [6.061, 5.525, 22.55], [4.724, 3.005, 19.413], [9.397, 2.351, 19.596], [9.991, 3.474, 17.252], [4.318, 0.234, 24.507], [5.214, 6.14, 15.704], [6.068, 8.25, 22.748], [2.344, 9.908, 18.463], [9.555, 5.526, 22.551], [0.709, 3.122, 18.854], [9.83, 0.517, 20.347], [9.567, 3.001, 22.748], [2.568, 1.527, 24.134], [5.46, 5.437, 13.872], [4.317, 5.483, 24.506], [1.62, 4.615, 15.859], [6.364, 9.992, 18.763], [1.216, 1.427, 19.986], [10.316, 2.226, 11.561], [7.546, 8.338, 12.34], [7.794, 3.07, 17.913], [0.919, 5.208, 18.68], [0.299, 1.82, 13.423], [5.168, 6.895, 20.557], [4.712, 0.852, 15.351], [1.548, 7.389, 16.8], [0.535, 2.843, 15.449], [7.276, 1.118, 16.382], [3.549, 4.604, 16.689], [5.38, 8.396, 10.612], [5.718, 4.292, 18.182], [10.312, 5.704, 16.858], [2.049, 0.644, 13.341], [4.604, 1.446, 17.851], [4.126, 9.228, 16.848], [10.372, 9.143, 16.233], [9.043, 3.903, 12.301], [1.858, 10.382, 15.316]]}, "structure_after_r2SCAN": {"cell_angstrom": [10.5, 10.5, 30.0], "elements": "Si O O O O O O Si O Si O O Si O Si Si O O O O O O O Si O Si Si Si O Si O O Si O Si O O O Si Si O O O O O O Si Si O O O O O O Si Si O O O O O Si Si O O O O Si O Si O Si O Hf Hf O Hf Hf Hf O O Hf Hf O O Hf Hf O Hf O O O O O O O Hf O Hf Hf O O O Hf O O O O O O Hf O O Hf O O O Hf O O O Hf O O O Hf O Hf O O O O O O O Hf Hf O Hf Hf O O O O Tm O La O O La O O Tm O La O O Tm Tm O O La O O", "tags": "00010101010100010110011010101001110000010110100111100011001011001011111012222121222122121121212221111221221122111111122222211221112121211221211111111111111111111111", "positions_angstrom": [[4.192, 7.309, 6.558], [10.113, 2.678, 7.234], [5.676, 0.878, 5.436], [5.644, 1.928, 13.057], [7.445, 2.252, 6.942], [10.401, 5.196, 10.544], [2.158, 2.069, 6.713], [3.807, 4.971, 10.92], [2.629, 6.923, 6.331], [4.589, 2.224, 14.334], [1.363, 6.406, 8.659], [5.463, 9.933, 12.598], [7.486, 5.762, 8.893], [6.693, 7.176, 8.78], [5.198, 10.013, 6.256], [5.858, 8.416, 12.154], [8.448, 8.192, 6.692], [7.758, 5.31, 10.419], [9.223, 6.542, 12.42], [10.499, 6.681, 6.291], [5.989, 3.708, 5.569], [4.287, 4.741, 12.412], [0.483, 7.816, 10.576], [3.377, 1.341, 7.509], [5.018, 3.648, 14.985], [1.363, 6.176, 7.031], [8.478, 0.261, 10.09], [5.959, 2.256, 6.319], [2.369, 5.771, 10.961], [1.162, 3.162, 7.395], [6.44, 9.789, 7.277], [9.241, 7.68, 17.772], [1.057, 6.33, 10.219], [9.979, 0.035, 10.741], [8.837, 1.728, 7.539], [5.156, 6.067, 6.199], [8.263, 9.516, 9.095], [6.666, 4.734, 7.939], [5.213, 7.354, 9.396], [0.412, 9.205, 11.426], [4.788, 8.552, 5.652], [7.435, 0.716, 11.255], [3.785, 3.48, 10.213], [4.737, 2.256, 7.419], [7.271, 5.197, 13.681], [1.644, 3.34, 8.95], [6.424, 5.077, 6.345], [8.506, 4.227, 13.933], [6.794, 8.516, 16.943], [3.037, 2.37, 13.947], [8.906, 7.902, 14.767], [8.926, 6.031, 8.209], [8.643, 1.626, 9.147], [3.774, 10.405, 6.925], [6.532, 0.632, 12.676], [9.04, 5.344, 11.412], [4.245, 7.67, 8.156], [7.83, 5.786, 5.844], [5.193, 7.283, 13.025], [1.404, 4.589, 6.708], [1.576, 2.165, 17.216], [8.826, 7.938, 13.189], [8.938, 6.659, 6.699], [8.978, 0.225, 6.927], [8.037, 2.806, 14.528], [2.813, 1.052, 9.006], [10.01, 8.976, 12.741], [2.588, 2.427, 9.927], [1.803, 2.05, 11.252], [8.134, 1.284, 15.075], [4.789, 5.908, 10.013], [8.029, 9.513, 7.485], [7.697, 9.849, 20.822], [9.384, 1.636, 24.147], [4.136, 9.47, 23.046], [0.637, 8.031, 24.571], [5.885, 1.635, 24.148], [5.708, 10.272, 16.84], [9.384, 6.886, 24.146], [4.243, 9.449, 20.875], [2.386, 8.353, 22.754], [7.634, 9.473, 23.05], [2.385, 6.883, 24.143], [7.635, 0.349, 13.837], [0.632, 5.59, 24.513], [0.635, 4.219, 23.045], [6.296, 6.448, 17.332], [7.63, 5.592, 24.52], [2.772, 8.041, 18.021], [0.708, 4.12, 20.945], [7.636, 2.785, 24.573], [9.57, 0.951, 15.65], [5.885, 3.105, 22.758], [4.34, 6.762, 18.154], [7.636, 8.034, 24.574], [4.134, 8.031, 24.572], [7.634, 4.222, 23.048], [2.547, 7.265, 19.917], [2.848, 0.683, 16.871], [5.787, 0.461, 20.491], [9.3, 10.23, 18.612], [2.385, 3.103, 22.753], [4.133, 2.782, 24.572], [7.909, 8.742, 18.77], [7.63, 0.343, 24.522], [9.373, 0.384, 22.562], [9.748, 4.706, 14.757], [7.855, 5.311, 17.026], [0.637, 2.781, 24.571], [2.38, 0.379, 22.561], [2.085, 5.313, 20.265], [6.377, 2.27, 19.934], [6.827, 7.102, 19.313], [2.365, 0.109, 20.439], [0.614, 9.698, 20.961], [1.822, 9.777, 11.768], [2.698, 3.813, 18.931], [0.636, 9.469, 23.045], [9.384, 8.357, 22.758], [5.88, 0.382, 22.562], [0.632, 0.34, 24.515], [4.135, 4.22, 23.045], [2.382, 5.628, 22.56], [3.944, 1.476, 20.528], [4.096, 4.632, 20.861], [5.885, 6.883, 24.147], [5.879, 5.632, 22.56], [4.554, 3.117, 19.443], [9.218, 2.42, 19.6], [9.831, 3.521, 17.245], [4.135, 0.34, 24.518], [5.104, 6.196, 15.704], [5.886, 8.356, 22.758], [2.18, 9.998, 18.476], [9.373, 5.632, 22.561], [0.53, 3.196, 18.865], [9.649, 0.59, 20.354], [9.385, 3.107, 22.758], [2.385, 1.634, 24.145], [5.379, 5.477, 13.893], [4.135, 5.589, 24.516], [1.471, 4.681, 15.882], [6.242, 10.135, 18.742], [1.036, 1.502, 19.99], [10.285, 2.267, 11.545], [7.485, 8.369, 12.332], [7.621, 3.109, 17.905], [0.719, 5.283, 18.689], [0.242, 1.844, 13.401], [4.978, 6.985, 20.574], [4.57, 0.885, 15.312], [1.392, 7.474, 16.82], [0.428, 2.864, 15.456], [7.114, 1.185, 16.329], [3.395, 4.691, 16.689], [5.361, 8.416, 10.589], [5.566, 4.405, 18.213], [10.134, 5.757, 16.843], [2.011, 0.652, 13.37], [4.464, 1.586, 17.818], [3.978, 9.316, 16.891], [10.239, 9.219, 16.288], [8.989, 3.94, 12.295], [1.71, 10.488, 15.364]]}, "notes_on_the_results": {"known_limit": "Where our DFT code holds a lanthanide's 4f shell in the core, it uses pslibrary's PAW files with an added f projector. That projector was set by agreement with VASP, so a repeat in VASP isn't wholly independent. "}, "run_times": ["melt and quench of 2 cells with the learned potential PET-MAD, 64 runs (164 atoms): 2,121 to 5,505 s each on 4 vCPUs (AMD EPYC, Intel Xeon).", "r²SCAN relaxation in our DFT code, 128 runs (164 atoms): 119 to 1,366 s each on 16 vCPUs (AMD EPYC, Intel Xeon).", "HSE06 single point in our DFT code, 4 runs (164 atoms): 464 to 1,400 s each on 16 vCPUs (AMD EPYC, Intel Xeon)."]}